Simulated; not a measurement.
{"series": "decomposition of an adsorbed fragment, as the site changes (reaction: GeH₂* → GeH* + H*; crystal: Si; face: (001)-2×1; cover of the other sites: none; top layers: with its top layer of Ge)", "what_changes": "the site", "about": "These values are gathered from the members' own records, and the series may have further members that aren't given here. A pair of members is compared in the methods that have both. The methods disagree on it if two put it in opposite orders, each by more than any stated margin, and it's otherwise too close to tell if one is within that margin. Signs are counted likewise. A percentage is null where the mean size is within the margin. Agreement between methods doesn't show that they're right.", "quantities": [{"quantity": "the barrier from the lowest earlier minimum on the surface to the saddle, in eV"}, {"quantity": "the largest rise on the whole way from the reactants to the products, any desorption included, in eV"}, {"quantity": "the reaction energy, in eV", "methods_and_checks": ["Plane-wave PAW DFT on slabs in the DFT code, with no zero-point terms. A learned potential proposed the structures, r²SCAN+rVV10 converged them, and any other method is a single point on those. This sort of step missed our check against measurements. Against a barrier that we estimated from the measured lifetime of SiH₃ on Si(001) and an assumed prefactor, with zero-point terms added and the lowest of our mechanisms, r²SCAN+rVV10 was 0.34 eV too low (36% of its size). On the same structures the error was 0.34 eV (37%) in HSE06-D3(BJ), 0.53 eV (56%) in rev-vdW-DF2, 0.40 eV (43%) in RPBE. RPBE has no dispersion term, so can put a state that dispersion binds, as it does a large adsorbed molecule, far too high. The methods' agreement is therefore also counted without it."], "members": [{"member": "bridging neighbouring atoms of two dimers in one row (Ge and Ge)", "note": "Its own record lists a doubt.", "r²SCAN+rVV10": -0.61, "HSE06-D3(BJ)": -0.57, "rev-vdW-DF2": -0.58, "RPBE": -0.46}, {"member": "bridging the two atoms of one dimer (Ge and Ge)", "note": "Its own record lists a doubt.", "r²SCAN+rVV10": -0.08, "HSE06-D3(BJ)": -0.02, "rev-vdW-DF2": -0.05, "RPBE": 0.0}], "agreement": {"margin": 0.03, "all methods but RPBE": {"on_each_member's_sign": {"agree": 1, "disagree": 0, "too_close_to_tell": 1}, "on_each_pair's_order": {"agree": 1, "disagree": 0}}, "all methods": {"on_each_member's_sign": {"agree": 1, "disagree": 0, "too_close_to_tell": 1}, "on_each_pair's_order": {"agree": 1, "disagree": 0}}, "HSE06-D3(BJ) against r²SCAN+rVV10": {"on_each_member's_sign": {"agree": 1, "disagree": 0, "too_close_to_tell": 1}, "on_each_pair's_order": {"agree": 1, "disagree": 0}, "mean_difference": 0.05, "mean_absolute_difference_as_percent_of_the_mean_size": 14.5, "mean_absolute_difference_in_changes_between_members_as_percent_of_their_mean_size": 3.8}, "rev-vdW-DF2 against r²SCAN+rVV10": {"on_each_member's_sign": {"agree": 2, "disagree": 0}, "on_each_pair's_order": {"agree": 1, "disagree": 0}, "mean_difference": 0.03, "mean_absolute_difference_as_percent_of_the_mean_size": 8.7, "mean_absolute_difference_in_changes_between_members_as_percent_of_their_mean_size": 0.0}, "RPBE against r²SCAN+rVV10": {"on_each_member's_sign": {"agree": 1, "disagree": 0, "too_close_to_tell": 1}, "on_each_pair's_order": {"agree": 1, "disagree": 0}, "mean_difference": 0.115, "mean_absolute_difference_as_percent_of_the_mean_size": 33.3, "mean_absolute_difference_in_changes_between_members_as_percent_of_their_mean_size": 13.2}}}]}